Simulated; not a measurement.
{"formula": "Hf3CN2", "space_group": "Immm", "property": "orbital make-up of the electronic states", "method": {"name": "r²SCAN, with Löwdin's projections of the states", "program": "our DFT code", "known_error": "In our tests on 61 crystals, our DFT code and VASP agreed within 0.05 eV on a centre and 1 point on a share nine times in ten, but another choice of orbitals often changes a share by 10 to 60% of itself, and typically moves a centre by 0.1 eV, or by 0.3 for an early metal's d and 0.7 for a metal's p."}, "notes": ["Our DFT code projects the states on free atoms' orbitals, made orthogonal by Löwdin's method, and our own script averages over energy, so counts and shares are approximate.", "A shell's centre is the mean energy of the middle 80% of its filled states, over all its element's atoms, and its marks are the means around their 10% and 90% points. Its count includes its share of the bonds, so a formally empty shell has one too.", "What a shell has below the lowest energy that is counted, as in the 2s bands of N, O and F, is left out, so its count can be short.", "Energies are from the Fermi level, and states are counted down to −12 eV. A shell may have gaps between its marks, so its centre is a mean and needn't be a level. Weight in a distant band can pull a mark far out, and the centre too.", "Densities of states are of both spins, and are converged to about 5%, except beside narrow peaks and in dips. Those at the Fermi level are averaged over about 0.1 eV, so beside a steep edge they take in its tail.", "The rest of the states lies in shells that aren't named, such as most elements' outer s, or in no orbital, as between the atoms. Most metals' empty p shells aren't projected on, so their neighbours' counts and shares take in part of that weight.", "These states are calculated without spin–orbit coupling, which would split Hf 5d."], "values": {"filled_shells": {"Hf 5d": {"electrons_per_atom": 2.4, "centre_eV": -4.58, "lower_mark_eV": -7.7, "upper_mark_eV": -0.9}, "C 2p": {"electrons_per_atom": 3.4, "centre_eV": -4.13, "lower_mark_eV": -6.2, "upper_mark_eV": -2.5}, "N 2p": {"electrons_per_atom": 4.2, "centre_eV": -5.53, "lower_mark_eV": -7.1, "upper_mark_eV": -3.5}}, "states_at_the_fermi_level_per_eV_per_atom": 0.25, "mean_states_per_eV_per_atom_in_ranges_from_the_fermi_level": {"−1.5 to 0 eV": 0.17, "−0.3 to 0 eV": 0.23, "0 to 0.3 eV": 0.26, "0 to 1.5 eV": 0.3}, "shares_at_the_fermi_level_percent": {"Hf 5d": 76, "N 2p": 13, "C 2p": 6, "the rest": 4}, "states_at_the_fermi_level_per_eV_per_atom_of_its_element": {"Hf 5d": 0.38, "C 2p": 0.096, "N 2p": 0.098}}, "structure": {"cell": {"a": 3.228, "b": 4.558, "c": 9.705}, "sites": [["Hf", "2a", 0, 0, 0], ["Hf", "4i", 0, 0, 0.3368], ["C", "2d", 0.5, 0, 0.5], ["N", "4j", 0.5, 0, 0.166]], "relaxed_in": "r²SCAN", "starting_structure": "a calculated one from the Alexandria database"}, "ground_state": {"method": "r²SCAN", "program": "our DFT code", "energy_above_hull_meV_per_atom": 2, "magnetic_order": "none"}, "notes_on_the_results": {"notes": ["Within 1.5 eV of the Fermi level the density of states, per eV and atom and averaged over about 0.1 eV, is highest (0.34) at +1.05 eV. Within 1.5 eV of the Fermi level it is lowest (0.11) at the lower end of that range."]}, "run_times": {"this_property": ["Our DFT code, r²SCAN single point with density of states (6 atoms, 12×12×12 k-mesh, 21×21×21 k-mesh for the density of states): 25 s on 16 vCPUs (AMD EPYC)."]}}